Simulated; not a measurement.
{"formula": "Ba2B6O9(OH)4", "space_group": "P2_1", "property": "the gap and the moments in a hybrid functional", "method": {"name": "a hybrid functional, starting from the crystal as relaxed in r²SCAN", "program": "dft", "settings": {"hybrid": "PBE0"}, "run_in": "PBE0", "as_run": ["The DFT code calculated the crystal as relaxed in r²SCAN, with no atom moved, in PBE0, which has 25% exact exchange at every range, with the rest of exchange and correlation from PBE."], "in_general": "Bands and any moments are made self-consistent in the hybrid from the ground state's magnetic order, with atoms held and without spin–orbit coupling. The less a crystal screens, the more exact exchange it needs. In our tests against 125 nonmagnetic solids' measured gaps, HSE06 was mostly nearer where PBE0 gave under 5 eV, which averaged 0.5 too wide. PBE0 was nearer above. Beyond 6.5 eV both fell short. The DFT code gives the levels and the moments, and our own scripts find the band edges among them."}, "notes": ["The DFT code calculated the crystal as relaxed in r²SCAN, with no atom moved, in PBE0, which has 25% exact exchange at every range, with the rest of exchange and correlation from PBE."], "structure": {"cell": {"a": 6.837, "b": 8.721, "c": 8.474, "beta": 100.68}, "sites": [["Ba", "2a", 0.1952, 0, 0.2822], ["Ba", "2a", 0.2458, 0.1397, 0.7638], ["H", "2a", 0.184, 0.8017, 0.6051], ["H", "2a", 0.3228, 0.5477, 0.7381], ["H", "2a", 0.3789, 0.8387, 0.0062], ["H", "2a", 0.4416, 0.2692, 0.2095], ["B", "2a", 0.0721, 0.3544, 0.0574], ["B", "2a", 0.0955, 0.3638, 0.3667], ["B", "2a", 0.1403, 0.6344, 0.0527], ["B", "2a", 0.355, 0.5699, 0.4089], ["B", "2a", 0.367, 0.463, 0.9636], ["B", "2a", 0.4577, 0.2935, 0.4526], ["O", "2a", 0.0083, 0.5158, 0.0344], ["O", "2a", 0.0375, 0.2944, 0.2075], ["O", "2a", 0.063, 0.7747, 0.0794], ["O", "2a", 0.0823, 0.8736, 0.5573], ["O", "2a", 0.162, 0.5273, 0.3614], ["O", "2a", 0.2507, 0.2705, 0.4657], ["O", "2a", 0.2669, 0.465, 0.7924], ["O", "2a", 0.2802, 0.337, 0.039], ["O", "2a", 0.3351, 0.6137, 0.0411], ["O", "2a", 0.4087, 0.7232, 0.4078], ["O", "2a", 0.4171, 0.9459, 0.0173], ["O", "2a", 0.4879, 0.721, 0.6908], ["O", "2a", 0.4973, 0.962, 0.5481]], "relaxed_in": "r²SCAN", "starting_structure": "a measured one from the Crystallography Open Database"}, "values": {"band_gap_by_PBE0_in_eV": 7.99}, "notes_on_the_results": {"notes": ["Band gap (PBE0): 7.99 eV, direct, at Γ. r²SCAN's own gap is 6.06 eV, and direct."]}, "run_times": {"this_calculation": ["PBE0 single point with band energies (50 atoms, 12 k-points, bands at 7 k-points): 77 s on 16 vCPUs (AMD EPYC)."]}}